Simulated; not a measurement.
{"formula": "BaPd(SeO3)2", "space_group": "C2/c", "property": "quasiparticle band gap", "method": {"name": "G₀W₀ from r²SCAN, without phonons or spin–orbit coupling, but for the values that name the coupling", "program": "dft", "known_error": "In our tests on nine compounds of Fe, Co, Ni, Ru or Pt without moments, whose gaps are under 3 eV, G₀W₀ from r²SCAN missed the measured gap by 0.25 eV on average, and was usually too wide."}, "notes": ["For the gap with spin–orbit coupling, each band edge is moved as the coupling moves it in r²SCAN.", "Excitons absorb light below this gap: by some tens of meV in a covalent semiconductor, by up to several tenths of an eV in an oxide, and by 1 to 4 eV where molecular ions or separate groups, such as NO₂⁻ or VO₄³⁻, hold them.", "The DFT code gives the quasiparticle levels, and our own scripts extrapolate them in plane waves and k-points and interpolate them onto a denser mesh of k-points.", "Coordinates of k are in the reciprocal axes of the conventional cell."], "caution": "Some of these results are doubtful; see the notes after them.", "values": {"band_gap_eV": 3.93, "gap_type": "indirect", "valence_top_at": "Γ", "conduction_bottom_at": "zone-boundary point k = (0.5, 0.5, 0)", "least_direct_gap_eV": 4.26, "least_direct_gap_at": "zone-boundary point k = (0.5, 0.5, 0)", "numerical_error_eV": 0.07, "quasiparticle_weight_at_valence_top": 0.76, "quasiparticle_weight_at_conduction_bottom": 0.76, "gap_between_the_same_states_in_r²SCAN_eV": 1.94, "gap_between_the_same_states_with_bare_exchange_eV": 11.7, "band_gap_with_spin_orbit_eV": 3.92, "least_direct_gap_with_spin_orbit_eV": 4.23}, "measured": ["Measured: band gap 2.15 eV (powder, diffuse reflectance absorption edge)."], "structure": {"cell": {"a": 8.332, "b": 5.212, "c": 15.933, "beta": 91.34}, "sites": [["Ba", "4e", 0, 0.034, 0.25], ["Pd", "4a", 0, 0, 0], ["Se", "8f", 0.1371, 0.4904, 0.0913], ["O", "8f", 0.0424, 0.217, 0.6023], ["O", "8f", 0.032, 0.2948, 0.4191], ["O", "8f", 0.1874, 0.4412, 0.1925]], "relaxed_in": "r²SCAN", "starting_structure": "a calculated one from the Materials Project"}, "ground_state": {"method": "r²SCAN", "program": "dft", "energy_above_hull_meV_per_atom": 0, "band_gap_eV": 1.94, "magnetic_order": "none"}, "notes_on_the_results": {"notes": ["On 16 k-points, with the screening and the empty bands cut off at 100 eV, G₀W₀'s gap is an unconverged 3.87 eV. Extrapolating the mesh, from 9 and 16 points, changes that by −0.04 eV. Extrapolating the basis, by runs with harder PAW files and cutoffs of up to 260 eV on a coarser mesh, and by a remainder that is fitted to higher cutoffs in small cells, changes it by +0.11 eV. The numerical error is about ±0.07 eV, mostly from the basis.", "G₀W₀ more than doubles r²SCAN's gap, so it depends more than usual on that start. In our tests on 14 such crystals, a start from HSE06 gave 0.1 to 1.3 eV more, with a median of 0.45.", "Spin–orbit coupling changes r²SCAN's gap by under 0.02 eV."]}, "run_times": {"this_property": ["G₀W₀@r²SCAN quasiparticle energies with their ground state, 3 runs (20 atoms): from 32 s (9 k-points, 881 bands, 100 eV screening cutoff) to 53 s (4 k-points, 941 bands, 105 eV screening cutoff) on 4 vCPUs (AMD EPYC), summing to 2.0 min.", "G₀W₀@r²SCAN quasiparticle energies with their ground state, 2 runs (20 atoms): 21 s (16 k-points, 881 bands, 100 eV screening cutoff) and 53 s (4 k-points, 1,761 bands, 165 eV screening cutoff) on 16 vCPUs (AMD EPYC).", "G₀W₀@r²SCAN quasiparticle energies with their ground state (20 atoms, 4 k-points, 3,389 bands, 260 eV screening cutoff): 64 s on 60 vCPUs (Intel Xeon).", "r²SCAN single point with band energies (20 atoms, 24 k-points, bands at 6 k-points): 11 s on 4 vCPUs (AMD EPYC).", "r²SCAN+SOC single point with band energies (20 atoms, 24 k-points, with a search for the band edges over many further k-points): 18 s on 16 vCPUs (AMD EPYC).", "Together these used 97 vCPU-minutes."]}}